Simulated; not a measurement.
{"property": "hyperfine couplings of a paramagnetic defect, as ESR and ENDOR would see them", "host": "4H-SiC", "formula": "SiC", "defect": "Be on a site of Si next to P on a site of C", "symbol": "Be_Si–P_C", "charge": 0, "spin_S": "1/2", "lies_on": "the hexagonal site of Si and the quasi-cubic site of C", "method": "Every coupling is calculated by DFT, and not measured, in the plane-wave PAW program VASP 6.6.1 (a patched build), with the tensors as in Szász, Hornos, Marsman and Gali (Phys. Rev. B 88, 075202). Each is under its method's name: the screened hybrid HSE06; DD-PBE0, an unscreened hybrid with a share of 1/ε∞ = 0.151 of exact exchange (with ε∞ from r²SCAN in our DFT code); the meta-GGA r²SCAN; or the GGA PBEsol. With less exact exchange a trapped carrier tends to spread further. The cell has 160 sites, on r²SCAN's lattice from our DFT code, with the Γ point alone, a cutoff of 400 eV and the PAW files Be_sv, C, P_GW and Si_GW. The starting structure and the spin came from an earlier search over sites, shapes and spins, in r²SCAN and HSE06 in our DFT code. That state was first relaxed more tightly in HSE06 in that program. HSE06 relaxed it at that spin, aiming at forces under 0.05 eV/Å. Each method was then made self-consistent at that one structure and spin, from HSE06's orbitals. To show the one k-point's error, which is probably smaller in the hybrids, PBEsol was also run on a 2×2×2 Monkhorst–Pack mesh. The contact term includes VASP's perturbative term for the core's polarisation at C, which VASP finds with a GGA's potential in every method. It leaves out the frozen core's polarisation at P and Si. The calculation is scalar-relativistic, with no spin–orbit coupling, and so has no g shift and no orbital term. It has no vibrations either. Nuclear spins, moments and abundances are from EasySpin's table, after Stone (IAEA INDC(NDS)-0658 and 0650).", "lab_check": "For nuclei other than transition-metal guests' own, the method passed its check against 73 measured couplings of 45 centres: HSE06's median error in a coupling's size was 7%, with 65 within 30%. DD-PBE0's was 7%, r²SCAN's 10% and PBEsol's 19%. HSE06's median error in 16 measured quadrupole couplings' sizes was 8%, and 58 of 71 centres had the point group of their source's model. Signs weren't checked, and many of the measured values were read from abstracts or from others' tables. Another 8 measured centres have no finished calculation.", "known_error": "In tests in HSE06 on a few centres, the largest coupling of the atom with the most spin changed by up to 7% in a cell twice as large (5 centres, in SiC, AlN, Si₃N₄ and HfO₂), by up to 3% with a higher cutoff and finer grids (9 centres), and by under 1% when relaxed further (10). In the first two of those tests, weaker couplings changed by up to 11% and 6%. All of those were at the Γ point. For five more centres in smaller cells of InGaZnO₄, In₂O₃ and ZnO, three of them at a mean-value point, the higher cutoff and finer grids changed none by over 4%. In narrower gaps the spin reaches further, and the errors are larger: for Se⁺ in Si, in PBEsol, 512 sites on a mesh changed the nearest Si's coupling by about 20%, and a weaker one by over a factor of two. Each PAW file was tested on a few small radicals or free ions, against all-electron X2C in PySCF in the same functional, with the coupling's operator by our own code. Each isotope below has VASP's error in a for the worst test with s-like spin, and for the worst with pure p or d spin, whose a comes from polarisation alone, where there was such a test. Those errors are percentages of the all-electron HSE06 value, and a positive one lies on the side away from zero. With p or d spin, much of r²SCAN's and PBEsol's difference from HSE06 in a is this error in the core's treatment, so b and the atoms' spins compare the functionals more fairly. The field gradients weren't tested in that way. Quadrupole couplings of B, Zn, Ga, Ge and In may be somewhat off. Searching 61 defects again, with three times the random moves, found a lower state at 7 of their 183 stable charges (4%).", "definitions": "Couplings are for H = S·A·I, with the state's whole spin S, and include the sign of the isotope's magnetic moment. The isotropic part a is the contact term. The axial part b is half of the dipolar principal value of largest size, so an axial tensor has a + 2b along its axis and a − b across it. At g = 2, 28.0 MHz splits a line by 1 mT. Vzz is the electric field gradient's principal value of largest size, and η is |Vxx − Vyy|/|Vzz|. In the methods other than HSE06, b and Vzz are from the principal values whose axes lie nearest to HSE06's. An atom's spin is the net spin, in electrons, of all the space that is nearer to it than to any other atom, so a vacancy's is shared among its neighbours. The parts by angular momentum are those within its PAW sphere, which misses much of a diffuse orbital and can take in some of a neighbour's. Places are in Å from the defect's middle. They and the axes are in the Cartesian frame of the primitive cell below. A small v is a vacancy.", "notes": ["The quadrupole coupling of Be may be somewhat too large, through its PAW file.", "In r²SCAN the a of Be is a little rough. "], "structure_in_HSE06": {"in_words": "One Be lies 0.43 Å from a 4-fold site of Si, with 3 C at 1.81 to 1.82 Å and 1 P at 2.12 Å. One P lies on a 4-fold site of C, with 1 Be at 2.12 Å and 3 Si at 2.16 to 2.17 Å. Those two atoms are 2.12 Å apart.", "atoms_as_element_x_y_z_spin": ["Be 0.86 0.50 0.37 0.06", "P -0.86 -0.50 -0.37 0.27", "C 0.53 0.30 2.15 0.07", "C 0.50 2.10 -0.42 0.11", "C 2.07 -0.61 -0.42 0.11", "Si -2.71 0.41 0.30 0.01", "Si -1.00 -0.58 -2.53 0.01", "Si -1.00 -2.55 0.30 0.01"]}, "spin_on_all_atoms_by_element": {"HSE06": {"Be": 0.06, "C": 0.58, "P": 0.27, "Si": 0.09}, "DD-PBE0": {"Be": 0.06, "C": 0.6, "P": 0.24, "Si": 0.1}, "r²SCAN": {"Be": 0.05, "C": 0.64, "P": 0.23, "Si": 0.08}, "PBEsol": {"Be": 0.05, "C": 0.64, "P": 0.19, "Si": 0.12}, "PBEsol on the mesh": {"Be": 0.06, "C": 0.6, "P": 0.21, "Si": 0.13}}, "isotopes": {"³¹P": {"I": "1/2", "γ/2π_MHz/T": 17.251, "natural_abundance_percent": 100.0, "tests_on_radicals": {"with s-like spin": {"all_electron_a_in_HSE06_MHz": 1159, "VASP's_error_percent": {"HSE06": 2, "r²SCAN": -4, "PBEsol": 3}}, "with pure p spin": {"all_electron_a_in_HSE06_MHz": 131, "VASP's_error_percent": {"HSE06": 14, "r²SCAN": -21, "PBEsol": 31}}, "VASP's_error_in_b_in_HSE06_percent": -1}}, "⁹Be": {"I": "3/2", "γ/2π_MHz/T": -5.983, "Q_barn": 0.0529, "natural_abundance_percent": 100.0, "tests_on_radicals": {"with s-like spin": {"all_electron_a_in_HSE06_MHz": -180, "VASP's_error_percent": {"HSE06": 0, "r²SCAN": -8, "PBEsol": 1}}, "VASP's_error_in_b_in_HSE06_percent": -4}}, "¹³C": {"I": "1/2", "γ/2π_MHz/T": 10.708, "natural_abundance_percent": 1.07, "tests_on_radicals": {"with s-like spin": {"all_electron_a_in_HSE06_MHz": 288, "VASP's_error_percent": {"HSE06": 1, "r²SCAN": 9, "PBEsol": 5}}, "with pure p spin": {"all_electron_a_in_HSE06_MHz": 83.2, "VASP's_error_percent": {"HSE06": 5, "r²SCAN": 40, "PBEsol": 19}}, "VASP's_error_in_b_in_HSE06_percent": 3}}, "²⁹Si": {"I": "1/2", "γ/2π_MHz/T": -8.465, "natural_abundance_percent": 4.6832, "tests_on_radicals": {"with s-like spin": {"all_electron_a_in_HSE06_MHz": -416, "VASP's_error_percent": {"HSE06": 1, "r²SCAN": -5, "PBEsol": 2}}, "with pure p spin": {"all_electron_a_in_HSE06_MHz": -145, "VASP's_error_percent": {"HSE06": 3, "r²SCAN": -15, "PBEsol": 8}}, "VASP's_error_in_b_in_HSE06_percent": -1}}}, "about_the_shells": "No symmetry was imposed on the runs. The approximate point group has those of the crystal's operations that keep the nearby atoms within 0.07 Å (0.2 Å in a flexible network, if its bonds match), and the main spins and their couplings within 15%, in HSE06 or on a mesh if one was run. Spins and tensors are averaged over it, since the supercell and its k-point often have less symmetry than the defect. Where they split like nuclei by more than that, the group found is too low. A shell is the nuclei of one element that lie about as far from the defect's middle and whose principal values match within about 5% of the largest, by symmetry or by chance. Its values are their mean, and its place, neighbours and axis are those of one of them. Only the defect's own atoms, those with the most spin and the most strongly coupled are given, and none that lies nearly as close to the defect's image in the next cell. The values are for one frozen structure, whose spin can be gathered on fewer atoms than ESR finds. A real centre that hops or tunnels between like distortions shows their average, and one on another of the host's sites may differ.", "approximate_point_group": "Cs", "shells": [{"nucleus": "³¹P", "count": 1, "role": "the defect's own and the one with the most spin in HSE06", "place_Å": "-0.86 -0.50 -0.37", "neighbours": "1 Be at 2.12 Å and 3 Si at 2.16 to 2.17 Å", "spin_on_each_atom": {"HSE06": 0.268, "DD-PBE0": 0.243, "r²SCAN": 0.229, "PBEsol": 0.189, "PBEsol on the mesh": 0.21}, "spin_in_its_sphere_in_HSE06": {"s": 0.024, "p": 0.182, "d": -0.002}, "isotropic_a_MHz": {"HSE06": 457, "DD-PBE0": 402, "r²SCAN": 413, "PBEsol": 315, "PBEsol on the mesh": 353}, "axial_b_MHz": {"HSE06": 119, "DD-PBE0": 108, "r²SCAN": 99.0, "PBEsol": 83.0, "PBEsol on the mesh": 91.8}, "principal_values_in_HSE06_MHz": [696, 339, 337], "axis_of_b_in_HSE06": "0.83 0.48 0.29"}, {"nucleus": "⁹Be", "count": 1, "role": "the defect's own", "place_Å": "0.86 0.50 0.37", "from_the_nearest_atom_with_the_most_spin_Å": 2.12, "neighbours": "3 C at 1.81 to 1.82 Å and 1 P at 2.12 Å", "spin_on_each_atom": {"HSE06": 0.061, "DD-PBE0": 0.057, "r²SCAN": 0.048, "PBEsol": 0.049, "PBEsol on the mesh": 0.059}, "spin_in_its_sphere_in_HSE06": {"s": 0.004, "p": 0.022}, "isotropic_a_MHz": {"PBEsol": -6.31, "PBEsol on the mesh": -9.15}, "axial_b_MHz": {"HSE06": -1.0, "DD-PBE0": -0.9, "r²SCAN": -0.74, "PBEsol": -0.7, "PBEsol on the mesh": -0.78}, "principal_values_in_HSE06_MHz": [-8.53, -5.69, -5.35], "axis_of_b_in_HSE06": "0.85 0.49 0.22", "quadrupole_coupling_eQVzz/h_MHz": {"HSE06": 1.42, "DD-PBE0": 1.37, "r²SCAN": 1.31, "PBEsol": 1.26, "PBEsol on the mesh": 1.28}, "η_in_HSE06": 0.01}, {"nucleus": "¹³C", "count": 2, "place_Å": "2.07 -0.61 -0.42", "from_the_nearest_atom_with_the_most_spin_Å": 2.93, "neighbours": "1 Be at 1.82 Å and 3 Si at 1.86 to 1.87 Å", "spin_on_each_atom": {"HSE06": 0.115, "DD-PBE0": 0.109, "r²SCAN": 0.108, "PBEsol": 0.093, "PBEsol on the mesh": 0.099}, "spin_in_its_sphere_in_HSE06": {"s": 0.005, "p": 0.066}, "isotropic_a_MHz": {"HSE06": 23.0, "DD-PBE0": 19.4, "r²SCAN": 26.3, "PBEsol": 13.9, "PBEsol on the mesh": 14.2}, "core's_part_of_a_in_HSE06_MHz": -13.1, "axial_b_MHz": {"HSE06": 11.8, "DD-PBE0": 11.2, "r²SCAN": 11.2, "PBEsol": 9.3, "PBEsol on the mesh": 9.77}, "principal_values_in_HSE06_MHz": [46.5, 11.4, 11.1], "axis_of_b_in_HSE06": "1.00 0.04 -0.04"}, {"nucleus": "¹³C", "count": 1, "place_Å": "0.53 0.30 2.15", "from_the_nearest_atom_with_the_most_spin_Å": 2.99, "neighbours": "1 Be at 1.81 Å and 3 Si at 1.85 to 1.86 Å", "spin_on_each_atom": {"HSE06": 0.067, "DD-PBE0": 0.065, "r²SCAN": 0.065, "PBEsol": 0.058, "PBEsol on the mesh": 0.065}, "spin_in_its_sphere_in_HSE06": {"s": 0.003, "p": 0.039}, "isotropic_a_MHz": {"HSE06": 9.0, "DD-PBE0": 7.24, "r²SCAN": 12.3, "PBEsol": 4.66, "PBEsol on the mesh": 5.43}, "core's_part_of_a_in_HSE06_MHz": -7.98, "axial_b_MHz": {"HSE06": 7.21, "DD-PBE0": 6.97, "r²SCAN": 6.98, "PBEsol": 5.96, "PBEsol on the mesh": 6.66}, "principal_values_in_HSE06_MHz": [23.4, 2.1, 1.48], "axis_of_b_in_HSE06": "0.62 0.36 0.69"}, {"nucleus": "²⁹Si", "count": 2, "place_Å": "3.58 0.29 0.22", "from_the_nearest_atom_with_the_most_spin_Å": 4.55, "neighbours": "4 C at 1.87 to 1.90 Å", "spin_on_each_atom": {"HSE06": 0.018, "DD-PBE0": 0.018, "r²SCAN": 0.016, "PBEsol": 0.017, "PBEsol on the mesh": 0.019}, "spin_in_its_sphere_in_HSE06": {"s": 0.001, "p": 0.009, "d": 0.006}, "isotropic_a_MHz": {"HSE06": -8.26, "DD-PBE0": -8.41, "r²SCAN": -8.04, "PBEsol": -9.82, "PBEsol on the mesh": -10.5}, "axial_b_MHz": {"HSE06": -3.8, "DD-PBE0": -3.65, "r²SCAN": -3.47, "PBEsol": -3.11, "PBEsol on the mesh": -3.5}, "principal_values_in_HSE06_MHz": [-15.9, -4.83, -4.09], "axis_of_b_in_HSE06": "0.76 0.55 0.34"}, {"nucleus": "¹³C", "count": 2, "place_Å": "5.13 -0.59 -0.41", "from_the_nearest_atom_with_the_most_spin_Å": 6.0, "neighbours": "4 Si at 1.88 to 1.89 Å", "spin_on_each_atom": {"HSE06": 0.029, "DD-PBE0": 0.029, "r²SCAN": 0.031, "PBEsol": 0.029, "PBEsol on the mesh": 0.028}, "spin_in_its_sphere_in_HSE06": {"s": 0.002, "p": 0.018}, "isotropic_a_MHz": {"HSE06": 7.85, "DD-PBE0": 7.28, "r²SCAN": 9.74, "PBEsol": 6.42, "PBEsol on the mesh": 7.54}, "core's_part_of_a_in_HSE06_MHz": -3.42, "axial_b_MHz": {"HSE06": 3.14, "DD-PBE0": 3.2, "r²SCAN": 3.38, "PBEsol": 3.12, "PBEsol on the mesh": 2.73}, "principal_values_in_HSE06_MHz": [14.1, 4.76, 4.67], "axis_of_b_in_HSE06": "1.00 -0.01 -0.07"}, {"nucleus": "¹³C", "count": 2, "place_Å": "-4.13 -0.59 -0.41", "from_the_nearest_atom_with_the_most_spin_Å": 3.27, "neighbours": "4 Si at 1.87 to 1.90 Å", "spin_on_each_atom": {"HSE06": 0.031, "DD-PBE0": 0.031, "r²SCAN": 0.032, "PBEsol": 0.03, "PBEsol on the mesh": 0.029}, "spin_in_its_sphere_in_HSE06": {"s": 0.001, "p": 0.019}, "isotropic_a_MHz": {"HSE06": 5.19, "DD-PBE0": 4.41, "r²SCAN": 7.14, "PBEsol": 3.34, "PBEsol on the mesh": 4.46}, "core's_part_of_a_in_HSE06_MHz": -3.92, "axial_b_MHz": {"HSE06": 3.55, "DD-PBE0": 3.52, "r²SCAN": 3.61, "PBEsol": 3.29, "PBEsol on the mesh": 3.06}, "principal_values_in_HSE06_MHz": [12.3, 1.68, 1.6], "axis_of_b_in_HSE06": "0.94 0.31 0.15"}, {"nucleus": "²⁹Si", "count": 2, "place_Å": "-2.71 0.41 0.30", "from_the_nearest_atom_with_the_most_spin_Å": 2.16, "neighbours": "3 C at 1.85 to 1.87 Å and 1 P at 2.16 Å", "spin_on_each_atom": {"HSE06": 0.01, "DD-PBE0": 0.01, "r²SCAN": 0.007, "PBEsol": 0.01, "PBEsol on the mesh": 0.011}, "spin_in_its_sphere_in_HSE06": {"s": -0.001, "p": 0.001, "d": 0.004}, "isotropic_a_MHz": {"HSE06": 10.4, "DD-PBE0": 8.78, "r²SCAN": 9.55, "PBEsol": 4.84, "PBEsol on the mesh": 3.86}, "axial_b_MHz": {"HSE06": -1.34, "DD-PBE0": -1.27, "r²SCAN": -1.06, "PBEsol": -1.08, "PBEsol on the mesh": -1.1}, "principal_values_in_HSE06_MHz": [12.1, 11.4, 7.69], "axis_of_b_in_HSE06": "0.94 -0.17 -0.29"}], "agreement_between_methods": {"about": "Each is against HSE06. The overlap is 1 − Σ|s − s′|/Σ(|s| + |s′|) over all atoms, and is 1 where their spins are the same. The counts and the mean are over the shells above that have a principal value of 5 MHz or more in HSE06, and the mean is of the changes' sizes, in the principal value whose axis lies nearest to that of HSE06's largest.", "DD-PBE0": {"overlap_of_the_atoms'_spins": 0.96, "shells_with_the_same_sign_of_a": "8 of 8", "same_strongest_shell": true, "mean_change_in_the_largest_principal_value_percent": 7}, "r²SCAN": {"overlap_of_the_atoms'_spins": 0.92, "shells_with_the_same_sign_of_a": "8 of 8", "same_strongest_shell": true, "mean_change_in_the_largest_principal_value_percent": 12}, "PBEsol": {"overlap_of_the_atoms'_spins": 0.85, "shells_with_the_same_sign_of_a": "8 of 8", "same_strongest_shell": true, "mean_change_in_the_largest_principal_value_percent": 23}}, "host_crystal": {"space_group": "P6_3mc", "primitive_cell_Å": ["3.0779 0.0000 0.0000", "-1.5390 2.6655 0.0000", "0.0000 0.0000 10.0772"], "supercell_matrix": [[0, 4, 0], [2, -1, -1], [-5, -2, 0]], "nearest_image_Å": 12.3}, "run_times": ["a rough start in PBEsol or PBEsol+U, an HSE06 relaxation, and the couplings in HSE06 and then in the three other methods, and in PBEsol on a mesh, in VASP (160 atoms): 5,728 s on 16 vCPUs (Intel Xeon)."]}